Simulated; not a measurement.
{"formula": "Zr6NbZn5", "space_group": "Immm", "property": "optical response and colour of a metal", "method": {"name": "r²SCAN", "program": "dft", "known_error": "In our tests on 21 metals, its reflectance near 633 nm missed the measured one by 4 percentage points in the median, but by 19 to 28 in copper, TiN and AuAl₂, and in an earlier test by 38 in VN."}, "notes": ["The spectrum is that of independent particles, without local fields or spin–orbit coupling. The free electrons' damping isn't calculated, but taken as 0.1 eV. The transitions between bands are smeared by 0.1 eV, and their lifetimes, which would smooth peaks and dips, are left out.", "A reflectance is a flat surface's at normal incidence, and the colour is that of its mirror reflection in daylight. They and ε are means over polarisations. The film is free-standing and has that mean ε, and the sunlight is AM1.5G. The sphere is far smaller than the wavelength, and a value for a range is a mean over photon energy.", "The lowest plasmon is taken as the first energy at which ε₁ rises through zero with an ε₂ under 2, or under 5 if that zero is sharp. The strongest peak of energy loss can lie far higher. Over 8 eV ε₁ often grazes zero, so the plasmon can be many eV wide, and another zero could have counted. Its energy hasn't been tested against measurement."], "values": {"unscreened_plasma_energy_of_free_electrons_eV": 2.6, "least_unscreened_plasma_energy_over_polarisations_eV": 2.49, "polarisation_of_plasmon_and_onset": "none, as they are those of the mean ε", "lowest_plasmon_eV": 15.55, "interband_onset_eV": null, "reflectance_percent": {"450 nm": 54, "550 nm": 54, "633 nm": 54, "650 nm": 53}, "permittivity_at_633_nm": {"ε1": 5.6, "ε2": 24}, "interband_ε2": {"0.5 eV": 56, "0.75 eV": 29, "1 eV": 31, "1.25 eV": 30, "1.5 eV": 27, "2 eV": 24, "3 eV": 19, "5 eV": 7.7}, "colour_CIELAB": {"L*": 79, "a*": 0, "b*": 0, "C*": 1}, "sunlight_absorbed_by_an_opaque_piece_percent": 44, "daylight_through_a_10_nm_film_percent": 18, "width_of_hyperbolic_range_eV": 0.0, "absorption_of_a_small_sphere_in_water_um2_per_um3": {"400 to 700 nm": 12, "700 to 1350 nm": 4.5}, "mean_interband_ε2_from_800_to_2500_nm": 32}, "structure": {"cell": {"a": 4.749, "b": 6.659, "c": 14.24}, "sites": [["Zr", "4g", 0, 0.253, 0], ["Zr", "8l", 0, 0.2495, 0.333], ["Nb", "2b", 0, 0.5, 0.5], ["Zn", "2c", 0.5, 0.5, 0], ["Zn", "4i", 0, 0, 0.1624], ["Zn", "4j", 0.5, 0, 0.3321]], "relaxed_in": "r²SCAN", "starting_structure": "a calculated one from the Alexandria database"}, "ground_state": {"method": "r²SCAN", "program": "dft", "energy_above_hull_meV_per_atom": 24, "magnetic_order": "none"}, "notes_on_the_results": {"notes": ["The free electrons' plasma energy is 2.60 eV (2.7 along a, 2.6 along b and 2.5 along c). The mean ε₁ first rises through zero at 0.75 eV, but with an ε₂ of 31 that is too damped to count as a plasmon. The lowest zero that is sharp, or has little loss, is the plasmon at 15.55 eV.", "The mean ε₂ of the transitions between bands is already over 1 at 0.3 eV, the lowest energy that is looked at, so no onset is given. A clear window, in which it stays under 1 just above the plasmon, is looked for only where the plasmon lies under 5 eV.", "The absorption of a small sphere of it in water has no strong, clear peak between 0.5 and 5 eV, but rises to 62 μm² per μm³ by 5 eV. The sphere's plasmon needs ε₁ near −3.5 and a small ε₂.", "From 2.46 eV to 2.67 eV, ε₁ is negative for one polarisation and positive for another. But to count as hyperbolic it has to be larger in size than ε₂ in both, and no such range is 0.05 eV wide. Within that stretch it comes nearest at 2.53 eV, where ε is −1.3 + 22i along a, −0.63 + 24i along b and 1.3 + 21i along c."]}, "run_times": {"this_property": ["r²SCAN single point with independent-particle optics (12 atoms, 243 k-points, 175 bands, k·p interpolation between the k-points): 1.9 min on 4 vCPUs (AMD EPYC)."]}}